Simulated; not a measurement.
{"formula": "TlSrMnBr5", "space_group": "C2/c", "property": "band gap", "method": {"name": "HSE06, without phonons or spin–orbit coupling, but for the values that name the coupling", "program": "dft", "known_error": "In our tests on 44 magnetic insulators of 3d metals, HSE06 missed the measured gap, mostly an edge of absorption, by 0.7 eV on average, and was usually too wide."}, "notes": ["HSE06's band edges were sought on its k-mesh, at points where the ground state's bands lie at or near their edges, and where its own levels pointed to a narrower gap. So a place that symmetry doesn't fix is usually taken from those bands, and is only rough.", "Excitations within a partly filled d shell can absorb light far below this gap.", "That is with the moments along c, and is only an estimate, since a magnet's band edges may be other states in the two methods.", "Coordinates of k are in the reciprocal axes of the conventional cell.", "The remaining notes are on the crystal's structure and ground state.", "r²SCAN+U+rVV10 can choose the wrong magnetic order, or give one to a crystal that really has none."], "caution": "The crystal's structure or ground state is in some doubt; see the notes after the results.", "values": {"band_gap_eV": 4.94, "gap_type": "indirect", "valence_top_at": "near k = (0.53, 0, 0.17)", "conduction_bottom_at": "near k = (0.24, 0, −0.27)", "least_direct_gap_eV": 4.98, "least_direct_gap_at": "near k = (0.33, 0, −0.33)", "band_gap_with_spin_orbit_eV": 4.57, "sizes_of_the_largest_moments_within_atomic_spheres_μB": {"Mn": 4.44}}, "structure": {"cell": {"a": 9.415, "b": 12.825, "c": 10.271, "beta": 112.03}, "sites": [["Tl", "4e", 0, 0.3559, 0.25], ["Sr", "4a", 0, 0, 0], ["Mn", "4e", 0, 0.6798, 0.25], ["Br", "4e", 0, 0.109, 0.25], ["Br", "8f", 0.1364, 0.2089, 0.6326], ["Br", "8f", 0.1702, 0.4311, 0.952]], "relaxed_in": "r²SCAN+U+rVV10 (U = 1.7 eV on Mn)", "starting_structure": "a calculated one from the Alexandria database"}, "ground_state": {"method": "r²SCAN+U+rVV10", "program": "dft", "energy_above_hull_meV_per_atom": 90, "band_gap_eV": 4.31, "band_gap_with_spin_orbit_eV": 3.94, "magnetic_order": "antiferromagnetic", "kind_of_order_is_decided_in_this_method": false}, "notes_on_the_results": {"notes": ["The gap with spin–orbit coupling is HSE06's, less the 0.37 eV that the coupling takes from the gap in r²SCAN+U+rVV10 on this structure.", "The remaining notes are on the crystal's structure and ground state.", "The magnetic order is undecided, since the lowest states are too close to rank with confidence.", "The gap depends on the order: in r²SCAN+U+rVV10 and on the same k-points, another state, with a net moment of 5.0 μB per formula unit, has a gap that is 0.07 eV narrower."]}, "run_times": {"this_property": ["HSE06 single point with band energies (16 atoms, 12 k-points, bands at 7 k-points, spin-polarised): 98 s on 16 vCPUs (Intel Xeon)."]}}